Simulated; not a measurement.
{"formula": "Zn5In2S8", "space_group": "I-4m2", "property": "lattice thermal conductivity", "of": {"temperature_K": 300}, "method": {"name": "the phonons' Boltzmann equation with three-phonon, four-phonon and isotope scattering, and wave-like tunnelling between branches, on forces from r²SCAN", "program": "The DFT code, phono3py 4.13 and FourPhonon 1.3, with our own scripts for the force constants", "known_error": "In our test of r²SCAN near 300 K on 44 crystals that are bonded in three dimensions, it lay typically 13% above single crystals' measured values and 50% above polycrystals', and one in ten was off by a factor of 2."}, "notes": ["The crystal is taken as perfectly ordered, and any mixing of its elements on one kind of site, as in a solid solution, would usually lower the conductivity, and greatly if their masses differ widely.", "The conductivity is a mean over directions, for the perfect lattice as it is at 0 K, whether or not that survives to this temperature.", "The force constants were fitted to the forces in 92 randomly displaced supercells, with Born charges found by perturbation theory with r²SCAN.", "The strongest bonds set the cubic forces' share, which says little of a loosely held atom.", "The carriers' medians are weighted by the heat that each mode carries, and that of the free path needn't be the product of the other two. These medians follow whichever modes still carry the heat, so more scattering can raise them.", "Branches are counted from the lowest at each wavevector.", "The phonons' mesh has 490 wavevectors, and a listed mode's share of the heat is that of all its equivalent wavevectors together. The modes nearest Γ also stand for the longer waves that the mesh misses, so their shares, and those of the lowest frequencies, depend on the mesh.", "Tunnelling between branches is in the conductivity, and is left out of the shares of the heat and of the medians.", "An element's sites are numbered in the order in which the structure lists them.", "Wavevectors q are in the reciprocal axes of the conventional cell.", "The remaining notes are on the crystal's structure and ground state.", "The gap in r²SCAN is typically 20 to 30% too narrow, by our tests."], "values": {"conductivity_W_per_m_K": 9.9, "conductivity_by_axis_W_per_m_K": {"a": 9.7, "b": 9.7, "c": 10}, "isotopically_pure_conductivity_W_per_m_K": 10, "conductivity_in_100_nm_grains_W_per_m_K": 4.1, "conductivity_by_axis_within_one_100_nm_grain_W_per_m_K": {"a": 4.0, "b": 4.0, "c": 4.2}, "frequency_below_which_heat_is_carried_in_100_nm_grains_cm-1": {"50%": 52, "90%": 91}, "percent_of_heat_by_the_lowest_three_branches_in_100_nm_grains": 66, "lattice_thermal_diffusivity_mm2_per_s": 5.7, "isochoric_heat_capacity_MJ_per_m3_K": 1.74, "heat_carriers": {"median_free_path_nm": 150, "median_speed_km_per_s": 2.5, "median_lifetime_ps": 57, "percent_of_heat_capacity_that_carries_half_the_heat": 0.72}, "frequency_below_which_heat_is_carried_cm-1": {"50%": 43, "90%": 70}, "percent_of_heat_by_frequency_cm-1": {"0 to 20": 9, "20 to 30": 14, "30 to 40": 25, "40 to 50": 18, "50 to 60": 14, "60 to 70": 10, "70 to 80": 4, "80 to 90": 2, "over 90": 4}, "percent_of_heat_by_branch": {"1": 32, "2": 26, "3": 23, "4": 4, "5": 3, "6": 4, "7 to 45": 8}, "modes_that_carry_the_most_heat": [{"branch": 3, "at": "q = (1/7, 0, 0)", "equivalent_wavevectors": 4, "frequency_cm-1": 31, "speed_km_per_s": 4.7, "lifetime_ps": 130, "percent_of_heat": 5.8}, {"branch": 3, "at": "q = (1/7, 0, 1/5)", "equivalent_wavevectors": 8, "frequency_cm-1": 45, "speed_km_per_s": 4.9, "lifetime_ps": 59, "percent_of_heat": 4.7}, {"branch": 3, "at": "q = (1/7, 1/7, 0)", "equivalent_wavevectors": 4, "frequency_cm-1": 38, "speed_km_per_s": 4.2, "lifetime_ps": 110, "percent_of_heat": 3.2}, {"branch": 3, "at": "q = (0, 0, 1/5)", "equivalent_wavevectors": 2, "frequency_cm-1": 27, "speed_km_per_s": 4.4, "lifetime_ps": 160, "percent_of_heat": 3.1}, {"branch": 3, "at": "q = (1/7, 1/7, 1/5)", "equivalent_wavevectors": 8, "frequency_cm-1": 50, "speed_km_per_s": 4.2, "lifetime_ps": 58, "percent_of_heat": 3.1}, {"branch": 1, "at": "q = (1/7, 0, 0)", "equivalent_wavevectors": 4, "frequency_cm-1": 12, "speed_km_per_s": 1.9, "lifetime_ps": 400, "percent_of_heat": 3.0}, {"branch": 2, "at": "q = (1/7, 0, 1/5)", "equivalent_wavevectors": 8, "frequency_cm-1": 21, "speed_km_per_s": 2.4, "lifetime_ps": 140, "percent_of_heat": 2.9}, {"branch": 1, "at": "q = (2/7, 1/7, 1/5)", "equivalent_wavevectors": 16, "frequency_cm-1": 35, "speed_km_per_s": 2.8, "lifetime_ps": 69, "percent_of_heat": 2.7}], "heat_capacity_weighted_anharmonic_linewidth_percent_of_frequency": 1.6, "cubic_forces_at_classical_thermal_displacements_percent_of_harmonic": 20, "four_phonon_percent_of_heat_carrying_phonons_scattering": 10, "tunnelling_percent_of_conductivity": 2}, "structure": {"cell": {"a": 7.689, "c": 10.97}, "sites": [["Zn", "2a", 0, 0, 0], ["Zn", "8h", 0.2386, 0.7386, 0.25], ["In", "4f", 0, 0.5, 0.0112], ["S", "8i", 0.2282, 0, 0.6255], ["S", "8i", 0.2428, 0, 0.1299]], "relaxed_in": "r²SCAN", "starting_structure": "a calculated one, made by putting other elements into a structure from the Materials Project or the Crystallography Open Database and relaxing it with the learned potential PET-OMat"}, "ground_state": {"method": "r²SCAN", "program": "dft", "energy_above_hull_meV_per_atom": 27, "magnetic_order": "none"}, "notes_on_the_results": {"notes": ["The conductivity would be 12% higher without four-phonon scattering, and 1% lower in the relaxation-time approximation.", "Our own correction for the longest sound waves, which phono3py's mesh samples poorly, gives 15% of the conductivity.", "The grains' walls are taken to scatter every phonon. The conductivity in grains includes 0.16 W/(m K) of tunnelling, which was calculated again with the walls' scattering added to the modes' widths. The values by axis within one grain include tunnelling.", "By the fitted force constants, the lowest optical mode at Γ is 52 cm⁻¹, with 53% of its kinetic energy on In, 24% on Zn (23% on Zn2) and 23% on S (17% on S1); and the lowest mode of the waves that double the cell, at q = (1/2, 0, 1/2), is 46 cm⁻¹, moving the atoms mostly perpendicular to c, with 44% of its kinetic energy on Zn (34% on Zn2 and 11% on Zn1), 28% on In and 28% on S (14% on S1 and 14% on S2). A mode can be low because its atoms are heavy, so these shares needn't show which atom is held most loosely.", "A separate calculation of its harmonic spectrum, by frozen waves, found no imaginary mode at its own wavevectors."]}, "run_times": {"this_property": ["Drawing of randomly displaced supercells: 3 s on 4 vCPUs (AMD EPYC).", "r²SCAN single point, 96 runs: from 8 s (45 atoms, 9 k-points) to 28 s (75 atoms, 12 k-points) on 16 vCPUs, summing to 24 min.", "r²SCAN DFPT permittivity and Born charges with their ground state (15 atoms, 75 k-points, further k-points of its own for the field's response): 32 s on 16 vCPUs (AMD EPYC).", "phono3py and FourPhonon, phonon Boltzmann transport with three-phonon scattering and randomly sampled four-phonon processes, after a fit of force constants to given forces (15 atoms, 490 three-phonon q-points): 2.7 min on 16 vCPUs (Intel Xeon).", "Together these used 7.3 vCPU-hours."]}}